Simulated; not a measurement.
{"title": "Diffusion of Zn through Ti, as an interstitial", "series": ["Guests in Ti, between the sites", "Zn in elemental metals, between the sites"], "method": "Plane-wave PAW DFT in our DFT code, in a neutral periodic cell of the ideal crystal, of fixed size, at 0 K, with no zero-point energy or spin–orbit coupling. The learned potential PET-OMat-S 1.0 proposed starting structures, and gives none of the values. r²SCAN relaxed them with quicker settings: a 2×2×2 k-mesh, a smearing of 0.2 eV, coarser grids, larger cores for a host's late metals, and plane waves that fade out around 390 eV. r²SCAN's energies are single points at those structures, on a 6×6×5 mesh (interpolated from a coarser one) with that cutoff at 390 eV and a search for lower electronic and magnetic states, and are extrapolated from a smearing of 0.1 eV to none. PBEsol, RPBE and optB86b-vdW gave single points on the coarse mesh, with spin only where r²SCAN has moments and with those structures stretched to each one's own lattice, and take r²SCAN's correction for the mesh.", "search": "The potential found 7 forms and tried 34 paths between them. r²SCAN then made 15 relaxations, screened the saddles that could matter by single points, and made 20 climbing-image elastic bands, from bent starts. No saddle's vibrations were calculated. The search lets the guest push out a host atom that stays near, but adds no other defect to the ideal crystal. This is diffusion through the perfect lattice, while in a real film grain boundaries are often much faster.", "definitions": "The migration barrier is the highest saddle of the lowest path found on which the guest can travel without end, over the defect's lowest form. The highest saddle over the guest's own element is the solution energy plus the barrier. The guest comes from hexagonal close-packed Zn. A relaxation volume is by how much the defect would swell the crystal at a fixed shape (which the bulk modulus also assumes), and directions are on the conventional cell's three axes.", "known_errors": "Against measurements, the main method's activation energies, by the lower of both routes, were 24% off on average (0.28 eV, and at worst 56% too low, for Ni in Zr) for 5 fast diffusers in Ti and Zr. Differences between guests in one host were off by 0.26 eV, which is 26% of their mean size, and 6 of the 6 over 0.3 eV had the right sign. That misses our mark for the values. The barrier wasn't checked apart from the other terms. In tests, a final mesh 1.6 times as dense moved 9 barriers by 0.01 eV on average (0.4% of their size, and 0.03 eV at most), and 21 vacancies' formation energies by 0.03 eV on average (1.4% of their size, and 0.13 eV at most). Cells of twice the size moved 14 barriers by 0.09 eV on average (3.0% of their size, and 0.39 eV at most), and 12 vacancies' formation energies by 0.07 eV on average (2.3% of their size, and 0.29 eV at most). VASP in our DFT code's place moved 7 barriers by 0.01 eV on average (0.3% of their size, and 0.02 eV at most), and 4 vacancies' formation energies by 0.01 eV on average (0.3% of their size, and 0.02 eV at most). The search can miss a lower path or form. Of 53 routes that a test searched again, twice as hard and with other potentials, 4 ended with a saddle or a resting form over 0.1 eV lower, and 2 with one that much higher, by up to 23% of the barrier. ", "host": {"name": "Ti", "structure": "hexagonal close-packed", "space_group": "P6_3/mmc (194)", "r²SCAN lattice constants, Å": [2.936, 2.936, 4.639], "r²SCAN bulk modulus, GPa": 117, "supercell": "96 sites, at least 11.74 Å from their images"}, "values": {"migration barrier, eV": {"r²SCAN": 0.51, "PBEsol": 0.5, "RPBE": 0.41, "optB86b-vdW": 0.47}, "solution energy, eV": {"r²SCAN": 1.91, "PBEsol": 1.88, "RPBE": 2.11, "optB86b-vdW": 1.92}, "highest saddle over the guest's own element, eV": {"r²SCAN": 2.42, "PBEsol": 2.38, "RPBE": 2.52, "optB86b-vdW": 2.38}, "highest saddle over the guest on a host's site, eV": {"r²SCAN": 2.74, "PBEsol": 2.69, "RPBE": 2.76, "optB86b-vdW": 2.69}, "directions": "That barrier is for travel in all three dimensions.", "with the guest never resting on a host atom's site": {"lowest such form over the lowest of all, eV": {"r²SCAN": 0.42, "PBEsol": 0.48, "RPBE": 0.3, "optB86b-vdW": 0.44}, "migration barrier from that form, eV": {"r²SCAN": 0.2, "PBEsol": 0.11, "RPBE": 0.18, "optB86b-vdW": 0.1}}, "agreement": "r²SCAN, PBEsol, RPBE and optB86b-vdW put the migration barrier from 0.41 to 0.51 eV, a spread of 20% of r²SCAN's value."}, "rates": {"about": "Each is log₁₀ of a rate in s⁻¹, as ν exp(−E/kT) with that functional's energy. ν is 3 THz, the frequency in a sine-shaped well of the limiting hop's r²SCAN height, length and mass. That leaves out the entropy and the number of equivalent hops, which can add two or more decades, and an error of 0.1 eV is 0.75 decades at 400 °C.", "one interstitial's passages over the highest saddle": {"100 °C": {"r²SCAN": 5.6, "PBEsol": 5.7, "RPBE": 7.0, "optB86b-vdW": 6.2}, "400 °C": {"r²SCAN": 8.7, "PBEsol": 8.7, "RPBE": 9.4, "optB86b-vdW": 9.0}, "800 °C": {"r²SCAN": 10.1, "PBEsol": 10.1, "RPBE": 10.6, "optB86b-vdW": 10.3}}}, "the lowest form, in r²SCAN": {"form": "The guest is on a site of Ti, 0.59 Å from its centre. An atom of Ti (2.4 Å from the guest) lies off the sites, 2.16 Å from an atom of Ti.", "guest's nearest atoms' distances, Å": {"Ti": [2.35, 2.57, 2.57, 2.58, 2.58, 2.89, 2.89]}, "guest's moment, μB": 0.0, "relaxation volume, Å³": 15.1, "atoms around the guest (x y z from it, Å)": "Ti -2.04 1.18 0.00; Ti 1.00 -2.37 0.00; Ti 2.55 0.32 0.00; Ti 0.95 -0.55 2.33; Ti 0.95 -0.55 -2.33; Ti 0.93 2.74 0.00; Ti -1.91 -2.17 0.00; Ti -1.97 -0.55 2.34; Ti -0.51 1.98 2.35; Ti -1.97 -0.55 -2.35; Ti -0.51 1.98 -2.35"}, "the highest saddle, in r²SCAN": {"on a hop in which": "the guest moves 1.48 Å and an atom of Ti moves 1.44 Å", "guest's nearest atoms' distances, Å": {"Ti": [2.35, 2.42, 2.46, 2.58, 2.63, 2.76, 2.92, 2.97, 3.04]}, "guest's moment, μB": 0.01, "relaxation volume, Å³": 17.1, "atoms around the guest (x y z from it, Å)": "Ti -0.91 -1.91 -1.04; Ti 1.02 2.06 -0.76; Ti -0.81 1.12 2.03; Ti 2.39 -0.74 -0.64; Ti 0.90 -1.66 1.84; Ti -2.08 1.75 -0.46; Ti -0.66 0.81 -2.73; Ti 2.24 0.92 1.72; Ti -2.05 -1.52 1.64; Ti 0.94 -1.61 -2.93"}, "path": {"about": "Energies here are r²SCAN's with the quicker settings, over form A, which is the lowest with the final ones. These hops can be repeated without end, and each round advances the guest by 2.32 Å along [0 0 1] on average.", "forms": {"A": {"energy, eV": 0.0, "form": "The guest is on a site of Ti, 0.59 Å from its centre. An atom of Ti (2.4 Å from the guest) lies off the sites, 2.16 Å from an atom of Ti."}, "B": {"energy, eV": 0.39, "form": "The guest lies off the sites, 1.68 Å from the nearest."}}, "hops": [{"from": "A", "to": "B", "in which": "the guest moves 1.48 Å and an atom of Ti moves 1.44 Å", "top, eV": 0.46}, {"from": "B", "to": "A", "in which": "the guest moves 1.48 Å and an atom of Ti moves 1.44 Å", "top, eV": 0.46}]}, "run_times": ["r²SCAN relaxation of the perfect supercell, in our DFT code (96 atoms): 96 s on 16 vCPUs (AMD EPYC).", "r²SCAN single points at the full cutoff, on the fine mesh with a search for lower electronic states, and on the coarse mesh, in our DFT code, 6 runs (96 to 97 atoms): 514 to 4,953 s each on 16 vCPUs (AMD EPYC, AMD EPYC 9755, Intel Xeon).", "single points in PBEsol, RPBE, optB86b-vdW, in our DFT code, 2 runs (96 to 97 atoms): 118 to 2,595 s each on 8 vCPUs (AMD EPYC, AMD EPYC 9755).", "relaxations of a reference crystal or molecule in each functional, in our DFT code, 4 runs (2 atoms): 5 to 12 s each on 8 vCPUs (AMD EPYC).", "a search for forms and paths with the learned potential PET-OMat-S 1.0, which only proposes structures (97 atoms): 346 s on 8 vCPUs (AMD EPYC).", "a stretch of the search for the lowest path, which is many r²SCAN relaxations and elastic bands, in our DFT code, 7 runs (97 atoms): 1 to 4,121 s each on 16 vCPUs (AMD EPYC, AMD EPYC 9755, Intel Xeon)."]}